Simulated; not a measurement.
{"formula": "BaTaF7", "space_group": "Pa-3", "property": "elastic stiffness", "method": {"name": "r²SCAN, from the stresses under strains of about 1% with the atoms relaxed, at 0 K", "program": "dft", "known_error": "In our tests of r²SCAN on semiconductors and insulators without moments, the bulk modulus was typically 6% from the measured one (167 crystals), and the shear modulus 4%, mostly too high (57)."}, "notes": ["The constants are the independent ones, in Voigt's notation.", "The first three moduli are a polycrystal's, as Hill's means of Reuss's and Voigt's bounds, and they give the sound speeds and the Debye temperature. The hydrostatic bulk modulus is a single crystal's, in the limit of zero pressure. The minimum conductivity is Cahill's estimate of what vibrations alone would carry in the same solid fully disordered, at high temperature, and isn't the crystal's.", "An elastically stable crystal can still have unstable vibrations.", "The values leave out spin–orbit coupling.", "The remaining notes are on the crystal's structure and ground state.", "The gap of a halide in r²SCAN is typically 25 to 35% too narrow, by our tests."], "caution": "The crystal's structure or ground state is in some doubt; see the notes after the results.", "structure": {"cell": {"a": 9.908}, "sites": [["Ba", "4a", 0, 0, 0], ["Ba", "4b", 0.5, 0.5, 0.5], ["Ta", "8c", 0.2234, 0.2234, 0.2234], ["F", "8c", 0.3358, 0.3358, 0.3358], ["F", "24d", 0.0529, 0.1178, 0.2561], ["F", "24d", 0.1008, 0.1348, 0.7747]], "relaxed_in": "r²SCAN", "starting_structure": "a calculated one from the Materials Project"}, "values": {"bulk_modulus_GPa": 52.4, "shear_modulus_GPa": 25.9, "young_modulus_GPa": 66.8, "poisson_ratio": 0.29, "elastically_stable": true, "elastic_constants_GPa": {"C11": 76.6, "C12": 40.2, "C44": 32.9}, "density_g_per_cm3": 6.16, "hydrostatic_bulk_modulus_GPa": 52.4, "bulk_modulus_bounds_GPa": [52.4, 52.4], "shear_modulus_bounds_GPa": [24.9, 27.0], "universal_anisotropy_index": 0.43, "bulk_over_shear_modulus": 2.02, "young_moduli_along_x_y_z_GPa": [48.9, 48.9, 48.9], "linear_compressibilities_along_x_y_z_per_TPa": [6.37, 6.37, 6.37], "longitudinal_sound_speed_km_per_s": 3.76, "transverse_sound_speed_km_per_s": 2.05, "mean_sound_speed_km_per_s": 2.29, "debye_temperature_K": 286, "minimum_lattice_thermal_conductivity_W_per_m_K": 0.77}, "ground_state": {"method": "r²SCAN", "program": "dft", "energy_above_hull_meV_per_atom": 0, "magnetic_order": "none"}, "notes_on_the_results": {"notes": ["The remaining notes are on the crystal's structure and ground state.", "Learned potentials relaxed some other structures of this formula and put them higher, and DFT didn't calculate them, so one may still be lower."]}, "run_times": {"this_property": ["r²SCAN relaxation in a fixed cell for the elastic constants, 3 runs (72 atoms, 3×3×3 k-mesh): from 20 s (2 steps) to 78 s (5 steps) on 16 vCPUs (AMD EPYC), summing to 2.9 min."]}}